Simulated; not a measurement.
{"series": "Loss of OSiMe3 from Y(OSiMe3)Z2 as a radical, in the gas", "what_changes": "the ligand Z, which stays", "about": "These values are gathered from the members' own records, and the series may have further members that aren't given here. A pair of members is compared in the methods that have both. The methods disagree on it if two put it in opposite orders, each by more than any stated margin, and it's otherwise too close to tell if one is within that margin. Signs are counted likewise. A percentage is null where the mean size is within the margin. Agreement between methods doesn't show that they're right.", "quantities": [{"quantity": "the reaction's enthalpy at 298 K, in kJ/mol", "methods_and_checks": ["Single points, in Gaussian bases, on PBE0-D3(BJ) structures, with shared vibrational and spin–orbit terms. CCSD(T) is in a triple-zeta basis, with MP2's correction to quadruple zeta. A member may never have been made. The check that follows covers only the members that are marked as within it. On 30 measured transition metals' bond enthalpies (nearly all to F, Cl or methyl, and none of them to Zr or Hf), ωB97M-V is off by a mean of 18 kJ/mol (4.8%), and passes the marks that were set beforehand."], "members": [{"member": "YCp2(OSiMe3) (Z = Cp)", "note": "The DFT code warned of YCp2 in CCSD(T) (large singles), so that method's value is less sure.", "ωB97M-V": 563.2, "PBE0-D3(BJ)": 538.5, "r²SCAN-D4": 537.1, "ωB97M(2)": 557.7, "CCSD(T)": 568.6}, {"member": "YCl2(OSiMe3) (Z = Cl)", "ωB97M-V": 564.7, "PBE0-D3(BJ)": 543.7, "r²SCAN-D4": 542.0, "ωB97M(2)": 560.8, "CCSD(T)": 571.5}, {"member": "Y(OSiMe3)3 (Z = OSiMe3, trimethylsiloxo)", "ωB97M-V": 540.5, "PBE0-D3(BJ)": 513.9, "r²SCAN-D4": 510.3, "ωB97M(2)": 533.1, "CCSD(T)": 545.5}], "agreement": {"margin": 4.0, "all methods": {"on_each_member's_sign": {"agree": 3, "disagree": 0}, "on_each_pair's_order": {"agree": 2, "disagree": 0, "too_close_to_tell": 1}}, "PBE0-D3(BJ) against ωB97M-V": {"on_each_member's_sign": {"agree": 3, "disagree": 0}, "on_each_pair's_order": {"agree": 2, "disagree": 0, "too_close_to_tell": 1}, "mean_difference": -24.1, "mean_absolute_difference_as_percent_of_the_mean_size": 4.3, "mean_absolute_difference_in_changes_between_members_as_percent_of_their_mean_size": 23.1}, "r²SCAN-D4 against ωB97M-V": {"on_each_member's_sign": {"agree": 3, "disagree": 0}, "on_each_pair's_order": {"agree": 2, "disagree": 0, "too_close_to_tell": 1}, "mean_difference": -26.3, "mean_absolute_difference_as_percent_of_the_mean_size": 4.7, "mean_absolute_difference_in_changes_between_members_as_percent_of_their_mean_size": 31.0}, "ωB97M(2) against ωB97M-V": {"on_each_member's_sign": {"agree": 3, "disagree": 0}, "on_each_pair's_order": {"agree": 2, "disagree": 0, "too_close_to_tell": 1}, "mean_difference": -5.6, "mean_absolute_difference_as_percent_of_the_mean_size": 1.0, "mean_absolute_difference_in_changes_between_members_as_percent_of_their_mean_size": 14.5}, "CCSD(T) against ωB97M-V": {"on_each_member's_sign": {"agree": 3, "disagree": 0}, "on_each_pair's_order": {"agree": 2, "disagree": 0, "too_close_to_tell": 1}, "mean_difference": 5.73, "mean_absolute_difference_as_percent_of_the_mean_size": 1.0, "mean_absolute_difference_in_changes_between_members_as_percent_of_their_mean_size": 7.4}}}, {"quantity": "the length of the bond that breaks, in Å", "methods_and_checks": ["Relaxed in PBE0-D3(BJ), in the DFT code. On 33 measured gas-phase bond lengths, PBE0-D3(BJ) is off by a mean of 0.009 Å (0.5%), and passes the marks that were set beforehand."], "members": [{"member": "YCp2(OSiMe3) (Z = Cp)", "PBE0-D3(BJ)": 2.046}, {"member": "YCl2(OSiMe3) (Z = Cl)", "PBE0-D3(BJ)": 1.986}, {"member": "Y(OSiMe3)3 (Z = OSiMe3, trimethylsiloxo)", "PBE0-D3(BJ)": 2.042}]}]}